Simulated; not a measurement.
{"formula": "RbZnMnCl5", "space_group": "C2/c", "property": "electric field gradients and quadrupole couplings", "method": {"name": "r²SCAN+U+rVV10 (U = 1.7 eV on Mn)", "program": "dft", "known_error": "In our tests on 74 crystals, none a known magnet or with a U, 83 quadrupole couplings lay typically 10% from the measured ones, but small ones can be far off, and in four salts with nearly degenerate d orbitals Fe's Mössbauer splittings were mostly 1.6 to 3 times too large."}, "notes": ["The gradients are for atoms at rest. Vzz is the tensor's principal value of largest size. A coupling is the size of eQVzz/h, for the isotope's tabulated quadrupole moment Q (Stone, IAEA, INDC(NDS)-0833, 2021). A site's number counts its element's sites in the structure's order.", "The gradients are those of the magnetic state, whose order, uneven filling of the orbitals or slight distortion can give a site a gradient or an asymmetry that the structure's symmetry forbids. Where it makes a site's atoms differ, the largest is given. An NQR line leaves out the hyperfine field of that order, which would split it.", "The remaining notes are on the crystal's structure and ground state.", "In our tests on five chlorides and bromides, the gap in r²SCAN with a U was up to 1.5 eV too narrow.", "r²SCAN+U+rVV10 can choose the wrong magnetic order, or give one to a crystal that really has none."], "structure": {"cell": {"a": 8.632, "b": 11.567, "c": 9.094, "beta": 111.83}, "sites": [["Rb", "4e", 0, 0.3475, 0.25], ["Zn", "4e", 0, 0.6882, 0.25], ["Mn", "4a", 0, 0, 0], ["Cl", "4e", 0, 0.0713, 0.25], ["Cl", "8f", 0.111, 0.2027, 0.6074], ["Cl", "8f", 0.1907, 0.4232, 0.9395]], "relaxed_in": "r²SCAN+U+rVV10 (U = 1.7 eV on Mn)", "starting_structure": "a calculated one from the Alexandria database"}, "values": {"sites": {"Rb": {"Vzz_1e21_V_per_m2": 4.13, "asymmetry": 0.17, "isotope": "87Rb", "quadrupole_coupling_size_MHz": 13.3, "highest_NQR_line_MHz": 6.7}, "Zn": {"Vzz_1e21_V_per_m2": -1.24, "asymmetry": 0.65, "isotope": "67Zn", "quadrupole_coupling_size_MHz": 3.65, "highest_NQR_line_MHz": 1.02}, "Mn": {"Vzz_1e21_V_per_m2": -4.75, "asymmetry": 0.54, "isotope": "55Mn", "quadrupole_coupling_size_MHz": 37.9, "highest_NQR_line_MHz": 10.8}, "Cl1": {"Vzz_1e21_V_per_m2": 9.72, "asymmetry": 0.33, "Vzz_axis": "along c", "isotope": "35Cl", "quadrupole_coupling_size_MHz": 19.2, "highest_NQR_line_MHz": 9.78}, "Cl2": {"Vzz_1e21_V_per_m2": 10.8, "asymmetry": 0.43, "Vzz_axis": "at 16° to its shortest bond (to Zn)", "isotope": "35Cl", "quadrupole_coupling_size_MHz": 21.3, "highest_NQR_line_MHz": 11.0}, "Cl3": {"Vzz_1e21_V_per_m2": 11.8, "asymmetry": 0.26, "Vzz_axis": "towards a neighbouring Zn", "isotope": "35Cl", "quadrupole_coupling_size_MHz": 23.2, "highest_NQR_line_MHz": 11.7}}}, "ground_state": {"method": "r²SCAN+U+rVV10", "program": "dft", "energy_above_hull_meV_per_atom": 15, "magnetic_order": "antiferromagnetic"}, "notes_on_the_results": {"notes": ["By Löwdin's projections, Cl1's p orbital along the axis of Vzz holds 1.80 electrons, and the two across it 1.94 each on average; Cl2's p orbital along the axis of Vzz holds 1.81 electrons, and the two across it 1.94 each on average; Cl3's p orbital along the axis of Vzz holds 1.80 electrons, and the two across it 1.95 each on average. These counts move charge from anions to cations, so they compare only between sites with like neighbours, and to about 0.03 electron. In our tests an imbalance of under 0.2 electron followed the gradient poorly."]}, "run_times": {"this_property": ["r²SCAN+U+rVV10 single point with electric field gradients (32 atoms, 48 k-points, spin-polarised): 60 s on 16 vCPUs (Intel Xeon).", "r²SCAN+U+rVV10 single point (32 atoms, 48 k-points, spin-polarised): 87 s on 16 vCPUs (Intel Xeon).", "Together these used 39 vCPU-minutes."]}}